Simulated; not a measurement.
{"material": "amorphous Ga₀.₆Ba₀.₄O₁.₃ on GaN", "family": "amorphous insulators on GaN and silicon carbide", "design": {"channel": "GaN", "host": "Ga", "guest": "Ba", "share": 0.4, "nitrogen": 0}, "what": "band alignment of amorphous Ga₀.₆Ba₀.₄O₁.₃ on GaN(0001)", "method": "The line-up is the mean of 10 stacks in r²SCAN, and the insulator's edges are the median of 6 vibrating cells in dielectric-dependent PBE0. All were quenched with the learned potential PET-MAD. The channel's edges are HSE06's, with spin–orbit coupling. The code is our DFT code, but for the channel's lattice and spin–orbit shift and the permittivity, which are VASP's. The interfaces are abrupt, with no interlayer. A stack has a gap if r²SCAN gives it over 0.3 eV at its one k-point. The others are averaged in, and the barriers are unsound if they are the majority. The optical permittivity is from r²SCAN in VASP.", "check_against_measurements": {"summary": "Barriers for holes were compared with 18 photoemission values from three groups, mostly of simple oxides on GaN. A change of insulator within one group's values was 0.63 eV off, against 1.03 eV for predicting no change, but among the metal oxides alone it was hardly better than predicting no change. Barriers for electrons failed the same check (1.6 eV off, no better than no change), and oxynitrides, the interface's own dipole and the other properties are unchecked.", "properties": {"barrier for holes": {"bar": "missed, with an error in a change of 0.63 eV, where 0.5 was allowed and predicting no change gives 1.03", "least_change_taken_as_resolved": "0.65 eV"}}, "failed": {"barrier for electrons": "an error in a change of 1.63 eV, against a bar of 0.50 and 1.60 for predicting no change"}}, "known_limit": "Against 12 measured cases on GaN and SiC, ten of this method's conduction edges were within about 0.8 eV, as often high as low. MgO's was about 3 eV too low, and that of an oxide of Al and Ti 1.5 eV too high. So a change in the barrier for electrons between insulators was no better than predicting none.", "caveats": ["By our own rule, a cell is partly crystallised if its cations' strongest Bragg peak is over half a perfect crystal's. Glassy ones have 0.15 to 0.4 of it, and some lie between.", "The hybrid's gaps of these glasses can miss those of real films by about 2 eV either way. Silica's is 9.9 eV against a measured 8.9 (Afanas'ev and Stesmans, 2000), and MgO's barriers on GaN are 2.3 eV for holes and 0.1 for electrons, against a measured 1.2 and 2.8 (Supardan and colleagues, 2019)."], "against_photoemission": "This very pair wasn't compared. In the check's Ga₂O₃ on GaN, the insulator's conduction edge over the channel's valence edge is 0.38 eV below one group's measured value, and the barrier for holes is within 0.1 eV of one group's measured value. This design may miss by another amount.", "percent_of_stacks_with_a_gap": 100.0, "channel_gap_ev": 3.154, "values": {"electron_barrier_ev": 1.448, "hole_barrier_ev": 0.577, "insulator_gap_ev": 5.18, "density_g_cm3": 4.87, "optical_permittivity": 3.148}, "standard_errors_of_sampling": {"electron_barrier_ev": 0.164, "hole_barrier_ev": 0.187, "insulator_gap_ev": 0.122, "density_g_cm3": 0.051, "optical_permittivity": 0.028}, "partly_crystallised_but_counted_with_the_rest": {"stacks": "0 of 10", "cells_of_the_glass": "0 of 6"}, "definitions": "The barrier for holes is the channel's valence edge less the insulator's, and that for electrons is the insulator's conduction edge less the channel's. By our own rule, the glass's valence edge passes over one filled level for every 20 anions, which in oxides usually puts it 0.2 to 0.7 eV under the highest, and with nitrogen can put it further. Its conduction edge passes over up to as many empty levels that are spread over fewer than ten atoms.", "run_times": ["r²SCAN and HSE06 on the channel's crystal in our DFT code (4 atoms): 11 s on 16 vCPUs (Intel Xeon).", "melt, quench and vibrations of the glass with PET-MAD, 6 runs (108 atoms): 1,372 to 1,955 s each on 4 vCPUs (AMD EPYC).", "r²SCAN relaxation of the glass in our DFT code, 6 runs (108 atoms): 368 to 705 s each on 16 vCPUs (Intel Xeon).", "levels of the glass in our DFT code, once with HSE06 and twice with dielectric-dependent PBE0, 6 runs (108 atoms): 578 to 1,204 s each on 16 vCPUs (Intel Xeon).", "melt and quench of the insulator on the channel with PET-MAD, 10 runs (292 atoms): 1,110 to 1,797 s each on 16 vCPUs (AMD EPYC, Intel Xeon).", "r²SCAN relaxation of the stack in our DFT code, 10 runs (382 atoms): 435 to 1,446 s each on 16 vCPUs (Intel Xeon)."]}